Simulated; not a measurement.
{"formula": "Ac2PaPuN6", "space_group": "P2_1/c", "property": "relaxed structure and formation energy", "method": {"name": "r²SCAN", "program": "dft", "known_error": "On compounds of Pa to Cm in our tests, with or without rVV10, it missed over 50 measured formation enthalpies by 0.07 to 0.08 eV per atom and 147 volumes by 2.2% on average."}, "notes": ["A learned potential took the relaxation's first steps, and DFT finished it. No distortion of lower symmetry was looked for, except any that an order of spins or orbitals brings, so the crystal may be unstable against one.", "The values with spin–orbit coupling rest on a further run, with no atom moved and the spins started along c. All the others leave it out. With Pa to Cm we haven't tested the coupling's effect on the formation energy against measurement, and it can differ much between functionals and between programs.", "The hull is built from a list of measured and predicted phases of these elements, in the same method. Most of those were relaxed by a learned potential and then loosely by DFT, which in a few left the potential's cell as it was.", "In our tests the cohesive energies of Th to Cm missed by up to 1 eV per atom.", "The density takes Pu's mass number as 244.", "A label such as N1 counts that element's sites, in the structure's order.", "Our list of phases has no other structure of this formula, so none was compared.", "Few compounds of Pa have been made, so a missing competing phase is likelier than usual.", "A partly filled 5f shell has several states in r²SCAN, and a calculation can end in one that is up to 0.1 eV per atom above the lowest, with another gap and another ranking of the magnetic orders.", "The moments on plutonium are the spins alone, without the orbital moment, which opposes the spin and is usually as large or larger. The real moments on plutonium, and their order, may be quite different, or they may vanish.", "Its band edges weren't searched for again with spin–orbit coupling, so its gap with that may be too wide. Its two gaps alone don't show whether spin–orbit coupling has inverted the bands.", "With spin–orbit coupling a gap in r²SCAN is usually too narrow, unless the bands are inverted, so it needn't be nearer the real one than the gap without.", "r²SCAN can choose the wrong magnetic order, or give one to a crystal that really has none."], "values": {"formation_energy_eV_per_atom": -1.461, "energy_above_hull_meV_per_atom": 0, "cohesive_energy_eV_per_atom": 6.0, "band_gap_eV": 0.97, "gap_is_direct": true, "least_direct_gap_eV": 0.97, "density_g_per_cm3": 10.63, "volume_Å3_per_atom": 15.83, "magnetic_order": "antiferromagnetic", "kind_of_order_is_decided_in_this_method": true, "net_moment_μB_per_formula_unit": 0.0, "formation_energy_with_spin_orbit_eV_per_atom": -1.525, "band_gap_with_spin_orbit_eV": 0.5, "dimensions_of_bonding": 3, "is_polar": false, "nearest_neighbours_Å": {"Pu–N": 2.07, "Pa–N": 2.24, "Ac–N": 2.64}, "neighbours": {"Ac": "12 N at 2.64 to 3.52 Å, 4 Pu at 3.61 to 3.81 Å and 4 Pa at 3.62 to 3.81 Å [distorted AcN₁₂ cuboctahedron]", "Pa": "6 N (2 at 2.24, 2 at 2.25 and 2 at 2.29 Å) and 8 Ac at 3.62 to 3.81 Å [PaN₆ octahedron]", "Pu": "6 N (2 at 2.07 and 4 at 2.13 Å) and 8 Ac at 3.61 to 3.81 Å [PuN₆ octahedron]", "N1": "1 Pu at 2.13 Å, 1 Pa at 2.25 Å and 3 Ac (1 at 2.64, 1 at 2.88 and 1 at 3.26 Å)", "N2": "1 Pu at 2.07 Å, 1 Pa at 2.29 Å and 3 Ac (1 at 2.70, 1 at 2.89 and 1 at 3.13 Å)", "N3": "1 Pu at 2.13 Å, 1 Pa at 2.24 Å and 3 Ac (1 at 2.69, 1 at 2.90 and 1 at 3.09 Å)"}, "lowest_mixture_of_other_formulas": [{"formula": "AcPuN3", "space_group": "C2/m", "share_of_atoms": 0.5, "formation_energy_eV_per_atom": -1.302, "structure_is_from": "Alexandria"}, {"formula": "AcPa3N6", "space_group": "P2_1/m", "share_of_atoms": 0.333, "formation_energy_eV_per_atom": -1.858, "structure_is_from": "Alexandria"}, {"formula": "AcN2", "space_group": "C2/c", "share_of_atoms": 0.1, "formation_energy_eV_per_atom": -0.937, "structure_is_from": "Alexandria"}, {"formula": "AcN", "space_group": "P6_3mc", "share_of_atoms": 0.067, "formation_energy_eV_per_atom": -1.291, "structure_is_from": "the Materials Project"}], "energy_above_that_mixture_meV_per_atom": -11}, "structure": {"cell": {"a": 6.092, "b": 6.056, "c": 10.5, "beta": 125.17}, "sites": [["Ac", "4e", 0.2558, 0.0199, 0.7508], ["Pa", "2a", 0, 0, 0], ["Pu", "2d", 0.5, 0, 0.5], ["N", "4e", 0.1843, 0.0118, 0.2576], ["N", "4e", 0.2771, 0.7129, 0.0383], ["N", "4e", 0.322, 0.2297, 0.0397]], "relaxed_in": "r²SCAN", "before_relaxation": {"source": "a calculated one from the Alexandria database", "space_group": "P2_1/c", "cell": {"a": 6.105, "b": 6.086, "c": 10.529, "beta": 125.24}, "sites": [["Ac", "4e", 0.2563, 0.0235, 0.7506], ["Pa", "2a", 0, 0, 0], ["Pu", "2d", 0.5, 0, 0.5], ["N", "4e", 0.1834, 0.0153, 0.2594], ["N", "4e", 0.2743, 0.7106, 0.0394], ["N", "4e", 0.3255, 0.2259, 0.0418]]}}, "notes_on_the_results": {"notes": ["Through its 12 N, Ac shares faces with 6 Ac, 4 Pa and 4 Pu, and corners with 12 Ac. Through its 6 N, Pa shares faces with 8 Ac, and corners with 6 Pu. Through its 6 N, Pu shares faces with 8 Ac, and corners with 6 Pa.", "The formation energy is relative to fcc Ac, tetragonal Pa, distorted δ-Pu (not its usual form, antiferromagnetic in r²SCAN, unlike the real metal) and N₂ molecules.", "Actinium, protactinium and plutonium have no stable isotopes, so this crystal is radioactive.", "Its gap is called direct or indirect in the zone of the magnetic cell, which is twice as large as the crystal's primitive cell and folds its bands. r²SCAN puts the filled 5f levels of plutonium too high and the empty ones too low, so the real gap may be much wider than r²SCAN's."]}, "run_times": {"relaxation_and_ground_state": ["The learned potential PET-OMat, first guess at the structure, which DFT may not use (20 atoms): 8 s on 4 vCPUs (Intel Xeon).", "r²SCAN single point, 4 runs (20 atoms): from 27 s (36 k-points, light settings) to 74 s (32 k-points, spin-polarised, light settings) on 4 vCPUs (AMD EPYC), summing to 3.9 min.", "r²SCAN single point, 18 runs (spin-polarised): from 34 s (20 atoms, 36 k-points, light settings) to 5.7 min (40 atoms, 18 k-points, light settings) on 16 vCPUs, summing to 31 min.", "r²SCAN relaxation (20 atoms, 75 k-points, spin-polarised, 11 steps): 3.9 min on 16 vCPUs (AMD EPYC).", "r²SCAN single point with band energies, 3 runs (40 atoms, spin-polarised): from 47 s (16 k-points, bands at 11 k-points) to 4.0 min (54 k-points, bands at 96 k-points) on 16 vCPUs (AMD EPYC), summing to 6.1 min.", "r²SCAN+SOC single point with band energies (40 atoms, 16 k-points, bands at 11 k-points): 19 min on 16 vCPUs (AMD EPYC).", "Together these used 16 vCPU-hours."]}}